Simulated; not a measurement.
{"formula": "NdScO3", "space_group": "Pnma", "property": "the gap and the moments in a hybrid functional", "method": {"name": "a hybrid functional, starting from the crystal as relaxed in r²SCAN", "program": "dft", "settings": {"hybrid": "r2SCAN0"}, "run_in": "r²SCAN0", "as_run": ["The DFT code calculated the crystal as relaxed in r²SCAN, with no atom moved, in r²SCAN0, which has 25% exact exchange at every range, with the rest of exchange and correlation from r²SCAN."], "in_general": "Bands and any moments are made self-consistent in the hybrid from the ground state's magnetic order, with atoms held and without spin–orbit coupling. The less a crystal screens, the more exact exchange it needs. In our tests against 125 nonmagnetic solids' measured gaps, HSE06 was mostly nearer where PBE0 gave under 5 eV, which averaged 0.5 too wide. PBE0 was nearer above. Beyond 6.5 eV both fell short. The DFT code gives the levels and the moments, and our own scripts find the band edges among them.", "caveats": ["The 4f electrons of Nd are held in the core, so these bands lack their levels, some of which may really lie inside a gap.", "Our PAW files hold the 4f electrons of Nd in the core, as those of a trivalent ion, so its 4f moments and levels are left out unless a method treats that shell by name."]}, "notes": ["The DFT code calculated the crystal as relaxed in r²SCAN, with no atom moved, in r²SCAN0, which has 25% exact exchange at every range, with the rest of exchange and correlation from r²SCAN.", "The 4f electrons of Nd are held in the core, so these bands lack their levels, some of which may really lie inside a gap."], "values": {"band_gap_by_r²SCAN0_in_eV": 7.3}, "structure": {"cell": {"a": 5.8, "b": 8.02, "c": 5.579}, "sites": [["Nd", "4c", 0.0562, 0.25, 0.4844], ["Sc", "4a", 0, 0, 0], ["O", "4c", 0.4602, 0.25, 0.6081], ["O", "8d", 0.2002, 0.5572, 0.6991]], "relaxed_in": "r²SCAN", "starting_structure": "a measured one from the Crystallography Open Database"}, "notes_on_the_results": {"notes": ["Band gap (r²SCAN0): 7.30 eV, direct, at Γ. r²SCAN's own gap is 4.92 eV, and direct."]}, "run_times": {"this_calculation": ["r²SCAN0 single point with band energies (20 atoms, 24 k-points, bands at 6 k-points): 74 s on 16 vCPUs (AMD EPYC)."]}}